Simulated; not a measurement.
{"formula": "LaMgZn2Al", "space_group": "I-4m2", "property": "Bader charges", "method": {"name": "r²SCAN, with Bader's analysis of the density", "program": "our DFT code", "known_error": "In our tests on over 100 crystals, our DFT code's and VASP's mean charges of an element differed by 0.01 e in the median, and by about 0.3 e at most, in perchlorates, where our DFT code's match a calculation with all the electrons."}, "notes": ["A Bader charge is not an oxidation state: in a salt it's usually smaller, and in an alloy it also counts how the atoms share the space.", "Our own script averages the atoms' charges, and gives any maximum of the density on a bond between two like atoms of a non-metal or metalloid to those atoms.", "Electrons between the atoms, as in an electride, count as an atom's unless the density has a maximum there."], "structure": {"cell": {"a": 4.364, "c": 11.132}, "sites": [["La", "2a", 0, 0, 0], ["Mg", "2c", 0, 0.5, 0.25], ["Zn", "4e", 0, 0, 0.3888], ["Al", "2d", 0, 0.5, 0.75]], "relaxed_in": "r²SCAN", "starting_structure": "a calculated one from the Alexandria database"}, "values": {"mean_charges_e": {"La": 1.43, "Mg": 1.42, "Zn": -1.43, "Al": 0.0}, "mean_basin_volumes_Å3": {"La": 24.4, "Mg": 7.3, "Zn": 26.7, "Al": 20.9}}, "ground_state": {"method": "r²SCAN", "program": "our DFT code", "energy_above_hull_meV_per_atom": 8, "magnetic_order": "none"}, "run_times": {"this_property": ["Our DFT code, r²SCAN single point with Bader charges (5 atoms, 864 k-points): 17 s on 4 vCPUs (AMD EPYC)."]}}